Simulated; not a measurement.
{"property": "adsorption energy", "adsorbate": "Si2H6", "adsorbate_name": "disilane", "adsorbate_formula": "H6Si2", "surface": "bare MgO(100)", "series": ["Adsorption of Si2H6 on bare oxides, changing the oxide"], "definition": "The energy of the slab with one adsorbate, less those of the relaxed clean slab and the free adsorbate, so that a negative one means binding. It has no zero-point, thermal or spin–orbit term.", "method": "Plane-wave PAW DFT, with a dipole correction and Gaussian smearing of 0.01 eV, extrapolated to none. r²SCAN+rVV10 relaxed the slabs at a cutoff of 570 eV with the Γ point. rev-vdW-DF2, RPBE-D3, HSE06-D3 and ωB97M-V are self-consistent single points on those structures, at 510 eV (570 for ωB97M-V). D3 is the dftd3 library's, with zero damping for RPBE and Becke–Johnson damping for HSE06. The free adsorbate is in a box, at Γ. The DFT code's cutoffs are the middle of a smooth edge, and its single points have its search for lower electronic states. The slab's runs have no spin, and that with the adsorbate was tested for a magnetic state.", "slab": "The slab was cut from the bulk crystal, with 3 planes, of which the lowest is held. Its back is bare and relaxed. Its cell has 48 Mg and 48 O, and one adsorbate on one side, which is 0.71 per nm².", "search": "The learned potential PET-MAD with D3 proposed poses from 80 starts and 48 further moves. DFT took a few steps in 10 trials, and went on to relax 4. The search was for the whole molecule, and didn't look for its reactions, whose products may lie much lower. Starts were put in contact, so a barrier may lie between the gas and a structure here.", "known_errors": "Against 25 measured energies of small molecules on bare MgO, TiO₂ and ZnO, r²SCAN+rVV10 passed our check. It missed them by 0.12 eV on average (20% of their mean), always binding too strongly, and changes between like cases by 0.08 eV (23%). The other methods' errors in the energies were 9% in rev-vdW-DF2, 17% in RPBE-D3, 24% in HSE06-D3 and 19% in ωB97M-V. None of those adsorbates had Si, so this case counts as unchecked. In 76 adsorptions of molecules on silicon and, less often, its oxide and nitride, mostly weak ones, the mean differences from our values corrected to CCSD(T) were 8% (0.05 eV) for r²SCAN+rVV10, 10% for rev-vdW-DF2, 12% for ωB97M-V, 15% for RPBE-D3 and 17% for HSE06-D3. In 70 random cases, two searches that were at least as thorough as this one differed by over 0.05 eV in five (by up to 1.2 eV, or about 50%), and in a sixth only one of them found a minimum with the molecule whole. So a lower structure is missed in a few per cent or more. In 25 cases, 1.3 to 2 times the area moved the energy by 0.02 eV on average (1%), and 0.19 at most. In 27 cases on nine crystalline faces, a slab half as thick again moved it by 0.01 eV on average (1%) and 0.08 at most, but on rutile TiO₂(110) the thickness moved it by up to 0.3 eV (12%).", "adsorption_energy_eV": {"r²SCAN+rVV10": -0.52, "rev-vdW-DF2": -0.39, "RPBE-D3": -0.7, "HSE06-D3": -0.77, "ωB97M-V": -0.56}, "agreement": "The 5 functionals agree on the sign. They span 0.38 eV, or 73% of r²SCAN+rVV10's value.", "log10_of_the_desorption_rate_per_s": {"about": "Only an estimate, which takes the binding energy for the barrier. Its prefactor of 1e15 per second is assumed, and could be off by two or three powers of ten. Each 0.1 eV of error in the energy is about another, and r²SCAN+rVV10 mostly binds too strongly, so the true rate is probably higher, and may lie outside the range. A reaction may come first.", "150 °C": {"r²SCAN+rVV10": 9, "range_over_the_functionals": [6, 10]}, "300 °C": {"r²SCAN+rVV10": 10, "range_over_the_functionals": [8, 12]}}, "in_r²SCAN+rVV10": {"geometry": {"about": "A bond here is a distance within 0.4 Å of the sum of two covalent radii, or 0.3 Å with H, and a partial one within about 0.7 Å.", "binding": "Its H is near enough to the surface's Mg for a long or partial bond.", "bonds_to_the_surface": {"adsorbate H (which had bonds to 1 Si) to surface Mg (which had bonds to 5 O)": {"ang": [2.42], "bond_index_ICOBI": [0.01]}}, "height_of_its_lowest_Si_over_the_outermost_Mg_and_O_ang": 3.05, "its_most_changed_bonds_free_and_adsorbed_ang": {"Si–Si": [[2.335, 2.332]], "Si–H": [[1.485, 1.488], [1.485, 1.488], [1.485, 1.488], [1.485, 1.488]]}, "largest_move_in_the_slab_but_for_H_ang": {"O": 0.04}, "shortest_distance_to_its_periodic_images_ang": 8.44}, "parts_of_the_energy_eV": {"straining_the_slab": 0.01, "straining_the_adsorbate": 0.06, "joining_the_two_in_those_shapes": -0.59}, "rVV10's_term_within_the_whole_eV": -0.25, "bader_charges_e": {"warning": "Some basins in these runs were ill defined or lay off the nuclei, so these charges are less sure than usual.", "net_on_the_adsorbate's_atoms": -0.08, "at_its_closest_bonds_before_and_after": {"adsorbate H (which had bonds to 1 Si)": [-0.68, -0.71], "surface Mg (which had bonds to 5 O)": [1.74, 1.74]}}, "dipole_of_the_free_adsorbate_debye": 0.0, "shift_of_the_vacuum_level_on_adsorption_eV": -0.05, "other_relaxed_structures": [{"binding": "1 of its Si is bonded to 1 O of the surface; 2 of its H are each bonded to 1 Mg of the surface.", "closest_bonds": ["adsorbate Si (which had bonds to 3 H and 1 Si) to surface O (which had bonds to 5 Mg), 1.74 Å", "adsorbate H (which had bonds to 1 Si) to surface Mg (which had bonds to 5 O), 1.96 Å"], "energy_from_the_same_zero_eV": -0.46}], "structure": {"about": "In Å, from the slab's nearest atom, with z along the outward normal.", "cell_ang": [[11.866, 0.0, 0.0], [0.0, 11.866, 0.0], [0.0, 0.0, 25.0]], "adsorbate": ["Si 1.49 0.33 3.06", "H 2.71 -0.20 2.40", "H 1.48 -0.22 4.45", "H 0.27 -0.20 2.39", "Si 1.49 2.66 3.06", "H 2.71 3.19 2.40", "H 1.49 3.20 4.45", "H 0.27 3.19 2.40"], "nearest_atoms_of_the_slab": ["Mg 0.00 0.00 0.00", "Mg 0.00 2.98 0.00", "Mg 2.98 2.98 0.00", "Mg 2.98 0.00 0.00", "O 1.49 4.47 0.01", "O 1.49 -1.48 0.01", "O 1.49 1.49 0.08", "O -1.48 -1.48 0.03", "O -1.48 4.46 0.03", "O 4.46 4.46 0.03", "O 4.46 -1.48 0.03", "O -1.48 1.49 0.03", "O 4.46 1.49 0.03", "Mg 0.01 5.94 -0.02", "Mg 2.97 5.94 -0.02", "Mg 0.01 -2.96 -0.02", "Mg 2.97 -2.96 -0.02"]}}, "orbital_levels_from_the_vacuum_eV": {"about": "A thin slab's edges differ from a thick crystal's, and may be those of either face. An empty level within 1.2 eV of the vacuum is left out.", "r²SCAN+rVV10": {"clean_slab_over_the_whole_zone": {"highest_filled": -5.45, "lowest_empty": -1.36}, "free_adsorbate": {"highest_filled": -7.5}, "with_the_adsorbate_on_the_mesh": {"highest_filled": -5.4, "lowest_empty": -1.28, "shares_of_those_on_the_adsorbate": [0.0, 0.13]}}, "HSE06": {"clean_slab_over_the_whole_zone": {"highest_filled": -6.1, "lowest_empty": -1.22}, "free_adsorbate": {"highest_filled": -8.0}, "with_the_adsorbate_on_the_mesh": {"highest_filled": -6.07, "shares_of_those_on_the_adsorbate": [0.0]}}}, "runs_below": "They are those on the slab with its adsorbate, and any that ran out of memory. The references' had like inputs, and are left out with their warnings. The first steps were stopped after six on purpose, which the DFT code can call a failure.", "run_times": ["search for poses with the learned potential PET-MAD-S 1.6.0 and D3 (104 atoms): 782 s on 16 vCPUs (AMD EPYC).", "r²SCAN+rVV10 first steps from several poses in the DFT code, 3 runs (104 atoms): 155 to 725 s each on 8 vCPUs (AMD EPYC, Intel Xeon).", "r²SCAN+rVV10 relaxation, 2 runs (104 atoms): 208 to 286 s each on 8 vCPUs (Intel Xeon).", "r²SCAN+rVV10 single point, 2 runs (104 atoms): 241 to 309 s each on 8 vCPUs (Intel Xeon).", "rev-vdW-DF2 and RPBE single points (104 atoms): 28 s on 8 vCPUs (AMD EPYC).", "HSE06 single point (104 atoms): 298 s on 8 vCPUs (AMD EPYC).", "ωB97M-V single point (104 atoms): 701 s on 8 vCPUs (AMD EPYC)."]}